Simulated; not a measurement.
{"title": "Electromigration barriers: the Al adatom on Al(100)", "crystal": {"formula": "Al", "structure": "fcc", "space group": "Fm-3m (225)", "r²SCAN conventional cell's edges in Å, and its angles": [3.995, 3.995, 3.995, 90.0, 90.0, 90.0]}, "face": "An ideal cut, bare and relaxed, with no search for a reconstruction.", "method": "Plane-wave PAW DFT, in a periodic slab of 80 atoms, 8.0 Å thick, with its lowest layers held, about 15 Å of vacuum and a dipole correction, at the perfect crystal's lattice at 0 K, with no spin–orbit coupling or zero-point energy. The learned potential PET-MAD proposed the starting structures, and gives none of the values. Structures and vibrations are r²SCAN's, without spin, with 0.25 eV of Gaussian smearing and k-points about 0.20 Å⁻¹ apart. Energies are single points on an interpolated mesh that is twice as fine, extrapolated from 0.15 eV of smearing to none, each with a search for lower electronic and magnetic states at 0.28 Å⁻¹. PBEsol and RPBE take those structures, scaled to their own volumes of the crystal. The smooth cutoff's middle is 360 eV in r²SCAN and 360 eV in the others.", "lab_check": "This method missed its lab check. The main method differed from 11 measured barriers of a metal's own adatom, on faces of Al, Cu, Ir, Rh and W, by 22% on average (9 too high), and gave no value for 1 more. Our limit for passing is 20%. Vacancies, formation energies and compounds' faces are unchecked.", "our_tests": "In r²SCAN, on pure metals, larger slabs moved 47 defects' easiest barriers on average by 5% of their mean size (0.29 eV at most, and 8 by over 10%), their formation energies by 10% (0.22 eV, and 22), and 39 activation energies by 4% (0.28 eV, and 7). Denser k-points moved barriers and activation energies by under 1% on average, and δD's prefactor by up to twofold. Compounds' faces weren't tested so. A search can miss a lower form or route. ", "about": "As this defect travels it carries 1 Al atom with it. A migration barrier is the highest saddle of the lowest route found on which the defect advances without end, over the lowest form that has the same atoms, which needn't lie on that route. How much it carries depends on its number too, so the activation energy adds its formation energy, with atoms taken from or given to the bulk. δD is its number per area in equilibrium, with its vibrations' entropy, times its diffusion coefficient and an atom's volume, on a terrace with no steps or thermal expansion. Neither δD nor the activation energy is given where it forms for under 0.15 eV in this slab, since a face with so cheap a defect wouldn't stay as it was cut. Rates are from classical harmonic transition-state theory, with the forms in equilibrium with each other, and are poor for barriers under about 0.15 eV. All methods use r²SCAN's vibrations of all the free atoms, in which any mode under 0.9 THz counts as that, but for a saddle's unstable one. Diffusion is that of a walk on the listed hops. A hop with no prefactor of its own takes that of r²SCAN's limiting one, and a form with no vibrations of its own takes the entropy of r²SCAN's lowest. The walk's count of parallel paths can be threefold off. The temperatures stand for a working chip, an accelerated test and the hottest step in making its wiring, at zero pressure. The current's force isn't calculated here. Lengths are in Å, volumes in Å³, charges in e and moments in μB. Bader charges are rough, and are left out where the program found their basins unstable.", "search": {"about": "The potential tried the extra atom's hops, alone and in exchange with a neighbour. The defect could have at most two further misplaced atoms or empty sites, within about 5 Å, and no deeper than 1.6 Å. It sought no saddle over 7 eV. r²SCAN screened the likely hops by single points, and refined the lowest routes by climbing-image elastic bands.", "on the potential": {"forms": 1, "elastic bands": 6}, "in r²SCAN": {"single points": 4, "relaxations": 1, "elastic bands": 1}}, "formation energy of its lowest form, eV": {"r²SCAN": 0.48, "PBEsol": 0.52, "RPBE": 0.38, "spread": "0.13 eV, or 29% of their mean size"}, "supercell": [[11.2992, 0.0, 0.0], [0.0, 11.2992, 0.0], [0.0, 0.0, 23.0]], "top layers of the clean face, in r²SCAN": {"Al": {}}, "forms, with energies over each method's lowest": [{"form": 1, "energy, eV": {"r²SCAN": 0.0, "PBEsol": 0.0, "RPBE": 0.0}, "in r²SCAN": {"parts": [{"part": "Al adatom", "height over the top": 1.69, "straight beneath": "Al, 3.6 down", "neighbours": {"Al": "4 at 2.68"}}], "structure": {"elements, in order": "Al81", "positions": [[0.0, 0.0, 6.5], [1.4124, 1.4124, 8.4974], [0.0, 2.8248, 6.5], [1.4124, 4.2372, 8.4974], [0.0, 5.6496, 6.5], [1.4124, 7.062, 8.4974], [0.0, 8.4744, 6.5], [1.4124, 9.8868, 8.4974], [2.8248, 0.0, 6.5], [4.2372, 1.4124, 8.4974], [2.8248, 2.8248, 6.5], [4.2372, 4.2372, 8.4974], [2.8248, 5.6496, 6.5], [4.2372, 7.062, 8.4974], [2.8248, 8.4744, 6.5], [4.2372, 9.8868, 8.4974], [5.6496, 0.0, 6.5], [7.062, 1.4124, 8.4974], [5.6496, 2.8248, 6.5], [7.062, 4.2372, 8.4974], [5.6496, 5.6496, 6.5], [7.062, 7.062, 8.4974], [5.6496, 8.4744, 6.5], [7.062, 9.8868, 8.4974], [8.4744, 0.0, 6.5], [9.8868, 1.4124, 8.4974], [8.4744, 2.8248, 6.5], [9.8868, 4.2372, 8.4974], [8.4744, 5.6496, 6.5], [9.8868, 7.062, 8.4974], [8.4744, 8.4744, 6.5], [9.8868, 9.8868, 8.4974], [0.002, 0.002, 10.5059], [1.4122, 1.4124, 12.5954], [-0.071, -0.0708, 14.5477], [0.002, 2.8228, 10.506], [1.4123, 4.2396, 12.503], [-0.071, 2.8954, 14.5477], [0.0041, 5.6502, 10.4928], [1.4123, 7.062, 12.4881], [-0.0028, 5.6724, 14.5209], [0.0041, 8.4738, 10.4927], [1.4124, 9.8844, 12.5028], [-0.0027, 8.4516, 14.5206], [2.8227, 0.0021, 10.506], [4.2395, 1.4124, 12.5031], [2.8954, -0.0711, 14.548], [2.8227, 2.8228, 10.5061], [4.2471, 4.2471, 12.4789], [2.8956, 2.8956, 14.5481], [2.8207, 5.6502, 10.4928], [4.2402, 7.062, 12.4824], [2.8272, 5.6725, 14.5213], [2.8207, 8.4738, 10.4928], [4.2472, 9.8769, 12.4787], [2.8272, 8.4515, 14.521], [5.6501, 0.004, 10.4928], [7.0619, 1.4123, 12.4881], [5.6726, -0.0025, 14.5212], [5.6501, 2.8207, 10.4928], [7.062, 4.2401, 12.4824], [5.6727, 2.8273, 14.5213], [5.6501, 5.6501, 10.4874], [7.062, 7.062, 12.4837], [5.6527, 5.6528, 14.5185], [5.6501, 8.4739, 10.4874], [7.062, 9.8837, 12.4823], [5.6527, 8.4714, 14.5184], [8.4737, 0.004, 10.4928], [9.8843, 1.4124, 12.5027], [8.4517, -0.0027, 14.5205], [8.4737, 2.8207, 10.4928], [9.8768, 4.2472, 12.4786], [8.4517, 2.8273, 14.5206], [8.4739, 5.6501, 10.4873], [9.8838, 7.062, 12.4823], [8.4713, 5.6526, 14.5184], [8.4739, 8.4739, 10.4873], [9.8769, 9.8768, 12.4785], [8.4714, 8.4714, 14.5184], [1.4122, 1.4123, 16.209]]}}}], "hops, with energies likewise": [{"hop": 1, "from form": 1, "to form": 1, "moves": ["Al goes 2.52 Å, from off the sites to Al's site", "Al goes 2.52 Å, from Al's site to off the sites"], "saddle, eV": {"r²SCAN": 0.32, "PBEsol": 0.28, "RPBE": 0.22}, "r²SCAN Vineyard prefactor from form 1, THz": 0.58}], "directions": {"in any direction": {"the hops in one period of r²SCAN's route, each in some orientation and sense": [1], "limiting hop": {"r²SCAN": 1, "PBEsol": 1, "RPBE": 1}, "migration barrier, eV": {"r²SCAN": 0.32, "PBEsol": 0.28, "RPBE": 0.22, "spread": "0.10 eV, or 37% of their mean size"}, "activation energy, with its formation, eV": {"r²SCAN": 0.8, "RPBE": 0.6}, "rates": {"r²SCAN unstable mode, i THz": 1.1, "r²SCAN Vineyard prefactor from form 1, in the fixed cell, THz": 0.58, "log10 of the passages over one such saddle each way, per second, over the number of defects in the lowest form": {"100 °C": {"r²SCAN": 7.4, "PBEsol": 8.0, "RPBE": 8.8, "spread": 1.4}, "300 °C": {"r²SCAN": 8.9, "PBEsol": 9.3, "RPBE": 9.8, "spread": 0.9}, "400 °C": {"r²SCAN": 9.4, "PBEsol": 9.7, "RPBE": 10.1, "spread": 0.7}}}, "log10 of the defect's own diffusion coefficient at 300 °C, in cm²/s": {"r²SCAN": -5.9, "PBEsol": -5.5, "RPBE": -5.0}, "limiting saddle, in r²SCAN": {"moving atoms": [{"element": "Al", "off the straight line": 0.19, "neighbours": {"Al": "2 at 2.53, 1 at 2.59, 1 at 2.81, 1 at 2.87"}}, {"element": "Al", "off the straight line": 0.19, "neighbours": {"Al": "2 at 2.53, 1 at 2.59, 1 at 2.81, 1 at 2.87"}}], "structure": {"elements, in order": "Al81", "positions": [[0.0, 0.0, 6.5], [1.4124, 1.4124, 8.4974], [0.0, 2.8248, 6.5], [1.4124, 4.2372, 8.4974], [0.0, 5.6496, 6.5], [1.4124, 7.062, 8.4974], [0.0, 8.4744, 6.5], [1.4124, 9.8868, 8.4974], [2.8248, 0.0, 6.5], [4.2372, 1.4124, 8.4974], [2.8248, 2.8248, 6.5], [4.2372, 4.2372, 8.4974], [2.8248, 5.6496, 6.5], [4.2372, 7.062, 8.4974], [2.8248, 8.4744, 6.5], [4.2372, 9.8868, 8.4974], [5.6496, 0.0, 6.5], [7.062, 1.4124, 8.4974], [5.6496, 2.8248, 6.5], [7.062, 4.2372, 8.4974], [5.6496, 5.6496, 6.5], [7.062, 7.062, 8.4974], [5.6496, 8.4744, 6.5], [7.062, 9.8868, 8.4974], [8.4744, 0.0, 6.5], [9.8868, 1.4124, 8.4974], [8.4744, 2.8248, 6.5], [9.8868, 4.2372, 8.4974], [8.4744, 5.6496, 6.5], [9.8868, 7.062, 8.4974], [8.4744, 8.4744, 6.5], [9.8868, 9.8868, 8.4974], [0.0113, 0.0112, 10.4979], [1.4252, 1.4253, 12.5524], [0.007, 0.007, 14.5344], [-0.0043, 2.8285, 10.5049], [1.3862, 4.2633, 12.5442], [-0.223, 2.9769, 14.5022], [0.0034, 5.6462, 10.4854], [1.3727, 7.1096, 12.4386], [-0.0849, 5.7345, 14.5035], [-0.0048, 8.4821, 10.4681], [1.4069, 9.8887, 12.4762], [-0.0111, 8.5136, 14.5013], [2.8286, -0.0043, 10.505], [4.2632, 1.3864, 12.5447], [2.9769, -0.2238, 14.5025], [2.8248, 2.8248, 10.5322], [4.2243, 4.2243, 12.5524], [3.7406, 3.74, 15.3407], [2.821, 5.654, 10.505], [4.2427, 7.06, 12.4763], [2.6727, 5.8724, 14.5021], [2.8248, 8.4744, 10.4778], [4.2767, 9.8392, 12.4387], [2.8248, 8.474, 14.4907], [5.6462, 0.0033, 10.4856], [7.1097, 1.3727, 12.4387], [5.7345, -0.085, 14.5035], [5.6539, 2.8209, 10.505], [7.0601, 4.2426, 12.4763], [5.8733, 2.6725, 14.5025], [5.6383, 5.6383, 10.4979], [7.0664, 7.0664, 12.4592], [5.6425, 5.6425, 14.5346], [5.6544, 8.4666, 10.4682], [7.0793, 9.8695, 12.4565], [5.6607, 8.4351, 14.5014], [8.4821, -0.0048, 10.4682], [9.8888, 1.4068, 12.4762], [8.5137, -0.0113, 14.5013], [8.4744, 2.8248, 10.4778], [9.8392, 4.2767, 12.4386], [8.4747, 2.8246, 14.4907], [8.4667, 5.6544, 10.4682], [9.8695, 7.0792, 12.4564], [8.4351, 5.6605, 14.5013], [8.4744, 8.4744, 10.4756], [9.8823, 9.8823, 12.4592], [8.4744, 8.4742, 14.4928], [1.9094, 1.909, 15.3408]]}}}}, "repeated in a wider and thicker slab of 175 sites, with no vibrations": {"formation energy, eV": {"r²SCAN": 0.53, "PBEsol": 0.59, "RPBE": 0.47}, "migration barrier, eV": {"in any direction": {"r²SCAN": 0.43, "PBEsol": 0.4, "RPBE": 0.35}}}, "for reference, copper's adatom on (111), calculated alike": {"migration barrier, eV": {"r²SCAN": 0.05, "PBEsol": 0.05, "RPBE": 0.05}, "activation energy, with its formation, eV": {"r²SCAN": 0.94, "PBEsol": 0.99, "RPBE": 0.75}}, "run_times": ["r²SCAN relaxation of the crystal, and its stresses in each functional, in the DFT code (1 atoms): 11 s on 16 vCPUs (AMD EPYC).", "r²SCAN relaxation of the clean face in the DFT code, 2 runs (5 to 7 atoms): 4 to 5 s each on 16 vCPUs (AMD EPYC).", "r²SCAN relaxation, 5 runs (80 to 176 atoms): 8 to 14 s each on one H200.", "r²SCAN single point, with a search for lower electronic states, in the DFT code, 6 runs (80 to 176 atoms): 11 to 22 s each on one H200.", "PBEsol single point, with a search for lower electronic states, in the DFT code, 6 runs (80 to 176 atoms): 11 to 14 s each on one H200.", "RPBE single point, with a search for lower electronic states, in the DFT code, 6 runs (80 to 176 atoms): 10 to 15 s each on one H200.", "r²SCAN vibrations in the DFT code, 3 runs (80 to 81 atoms): 10 to 44 s each on one H200.", "search for forms and paths on a learned potential, 2 runs (81 to 176 atoms): 294 to 419 s each on 16 vCPUs (AMD EPYC, Intel Xeon).", "r²SCAN single points on proposed structures in the DFT code, 2 runs (81 to 176 atoms): 12 to 15 s each on one H200.", "r²SCAN climbing-image elastic band in the DFT code, 2 runs (81 to 176 atoms): 14 to 21 s each on one H200."]}